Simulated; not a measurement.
{"material": "amorphous HfO₂", "defect": "interstitial H", "method": "These results are calculated by density functional theory, in the hybrid HSE06 unless a key names another functional. The film is modelled by 6 periodic cells, with no surface, which were chosen from 12 for a low energy and a wide gap. First the learned potential PET-MAD-S 1.6 quenched them from the melt at about 70 K/ps, with springs to keep hot anions from pairing. r²SCAN then aged each by keeping whichever of over 100 local disturbances lowered it, and r²SCAN+rVV10 relaxed it to zero stress. Plain r²SCAN then relaxed its atoms once more. Each site is a random hollow of a cell. The film only relaxes about the defect, and isn't melted or annealed with it, so an impurity that was there during growth may be bonded otherwise. The search can move the defect by a bond or more, and to another place at each charge. Our plane-wave PAW DFT code relaxed each charge at fixed volume and spin, first in r²SCAN (500 eV) from distorted starts and from the neighbouring charges' structures, and then in HSE06 (450 eV) from the best of those, at Γ. Spin–orbit coupling and zero-point motion are left out. Charged cells have Kumagai and Oba's correction, and vertical levels that of Gake et al., both in our own code, with the film's dielectric constants from perturbation theory in r²SCAN, at Γ in one to three of its cells.", "known_error": "In our tests, mostly on vacancies, H and main-group guests in oxides and nitrides, a site's thermodynamic level in HSE06 moved by 0.05 eV in VASP at the same structures (root mean square), by 0.2 in a cell four times as large, and by 0.2 with 60% more starts, which moved a mean of six sites by 0.1. Most hardly moved, and a few by 1 eV or more. Those starts moved HSE06's vertical levels by 0.4 eV, and formation energies in both HSE06 and r²SCAN by 0.2, apart from two sites in Si₃N₄. Where we compared them, HSE06's gaps of such cells lay from about 1.5 eV under measured ones (SiO₂ and AlN) to about 1 over (Nb₂O₅), so whether a level near an edge is in a real film's gap isn't settled.", "check_against_measurements": "In HSE06, eleven vertical levels in amorphous oxides were 0.9 eV from measured absorption, photoemission and detrapping energies (root mean square), which misses our bar of 0.6, though an absorption also has the attraction that these leave out. The error in a change was 1.2 eV, against 2.1 for predicting none. HSE06's thermodynamic levels in two silicate glasses failed against redox potentials in melts: under 80% of pairs were in order, and changes were worse than predicting none. A melt compensates each charge and these cells don't, and the errors follow the defect's charge, by about 1 eV for each unit.", "definitions": "A level is the Fermi level at which two relaxed charges are equal in energy, whatever barrier lies between them. A vertical level keeps the atoms of its first charge, and has no attraction between electron and hole. Each method's edges are its own highest filled and lowest empty levels of the same cell with nothing added. They can be tail states, and they and the film's own traps can lie on the miscoordinated atoms that a fast quench leaves. U is the level at which a charge gains an electron less that at which it loses one. It is given only at sites where every carrier is on or beside the defect, so its mean needn't be the difference of the mean levels. A carrier counts as spread if under about half of it lies in a sphere of 15 atoms' volume. So small a cell can't hold a shallow, hydrogen-like state. A state with no unpaired electron is spin-restricted. Each method has its own state of each charge, which is the lowest that it found, except that one with a spread carrier has to be 0.7 eV lower to count, and one with a carrier trapped elsewhere 0.5 eV. Charges that weren't tried can be lower, as the film itself can trap further carriers. A bond is any contact within 0.45 Å of the covalent radii's sum that no third atom bridges at over 80°. Formation energies have the Fermi level at the method's own valence edge, and exchange atoms with H₂ molecules. They leave out what the glass itself gained, where undoing the defect shows a gain. An atom's spin or share is that in its Voronoi cell.", "charges_tried": ["+1", "0", "−1"], "site": "6 of 12", "place_angstrom": [5.62, 2.55, 6.35], "the_host_cells_atoms_by_number_of_bonds_in_r2scan": {"Hf": {"5": 1, "6": 12, "7": 19, "8": 4}, "O": {"2": 3, "3": 42, "4": 25, "5": 2}}, "structure_before_relaxing_made_from_the_r2scan_host": {"lattice_angstrom": [[11.318, 0.218, -0.187], [0.216, 10.967, -0.018], [-0.187, -0.018, 10.689]], "positions_angstrom": {"Hf1": [10.1, 7.27, 6.88], "Hf2": [10.08, 7.34, -0.16], "Hf3": [4.22, 4.71, 1.27], "Hf4": [3.18, 8.56, 7.41], "Hf5": [4.3, 5.72, 5.97], "Hf6": [0.74, 1.91, 9.26], "Hf7": [3.31, 7.65, 10.53], "Hf8": [9.92, 6.94, 3.65], "Hf9": [4.31, 1.42, 3.61], "Hf10": [8.03, 4.73, 6.18], "Hf11": [7.99, 10.23, 10.1], "Hf12": [1.18, 5.61, 9.34], "Hf13": [7.8, 1.91, 4.42], "Hf14": [5.63, 3.45, 8.88], "Hf15": [8.94, 9.8, 5.06], "Hf16": [10.22, 3.78, 3.94], "Hf17": [-0.33, 9.79, 8.67], "Hf18": [8.78, 4.35, 9.51], "Hf19": [6.71, 10.39, 2.45], "Hf20": [6.57, 7.14, 8.35], "Hf21": [2.04, 3.28, 3.38], "Hf22": [1.45, 6.5, 2.17], "Hf23": [1.15, 5.49, 5.66], "Hf24": [7.9, 4.55, 2.11], "Hf25": [3.75, 8.6, 3.21], "Hf26": [6.62, 7.55, 4.53], "Hf27": [10.22, 2.08, 1.03], "Hf28": [1.9, 0.21, 1.03], "Hf29": [3.78, 1.9, 6.77], "Hf30": [4.54, -0.04, 9.56], "Hf31": [0.54, 1.5, 5.99], "Hf32": [6.94, 7.34, 1.05], "Hf33": [6.18, 10.42, 6.59], "Hf34": [1.08, 9.06, 5.13], "Hf35": [10.05, 9.96, 1.89], "Hf36": [8.76, 1.84, 7.6], "O37": [9.69, 5.17, 2.56], "O38": [3.11, 9.21, 5.15], "O39": [9.78, 5.43, 5.28], "O40": [1.72, 8.12, 3.36], "O41": [7.88, 0.41, 6.14], "O42": [3.01, 9.28, 1.21], "O43": [3.91, 9.16, 9.28], "O44": [-0.02, 0.03, 1.91], "O45": [1.46, 3.71, 9.03], "O46": [4.67, 6.93, 7.61], "O47": [5.22, 1.12, 5.49], "O48": [6.82, 5.11, 8.75], "O49": [8.09, 9.11, 1.48], "O50": [5.84, 8.35, 2.53], "O51": [0.67, 3.43, 5.29], "O52": [7.43, 2.56, 8.99], "O53": [6.85, 9.63, 4.55], "O54": [2.89, 4.73, 4.82], "O55": [10.83, 1.2, 7.48], "O56": [6.56, 8.44, 6.69], "O57": [8.64, 3.49, 0.59], "O58": [6.64, 10.46, 8.54], "O59": [4.18, 3.32, 2.84], "O60": [8.41, 6.46, 7.53], "O61": [6.31, 1.42, 3.07], "O62": [10.65, 7.96, 8.67], "O63": [4.65, 7.15, 4.48], "O64": [10.56, 7.67, 1.81], "O65": [8.84, 0.55, 0.82], "O66": [4.28, 10.51, 7.26], "O67": [7.81, 4.04, 4.18], "O68": [8.43, 6.07, 0.42], "O69": [6.09, 5.48, 1.71], "O70": [6.28, 10.68, 0.41], "O71": [13.85, 1.58, 2.38], "O72": [8.97, 2.56, 2.78], "O73": [8.68, 7.77, 5.19], "O74": [9.27, 3.87, 7.57], "O75": [4.69, 10.48, 3.01], "O76": [0.48, 5.53, 3.71], "O77": [0.31, 5.68, 7.47], "O78": [3.1, 5.57, 10.33], "O79": [8.67, 10.98, 3.39], "O80": [-0.68, 5.29, -0.74], "O81": [1.95, 1.55, 7.47], "O82": [4.43, 3.86, 7.11], "O83": [10.03, 2.55, 9.59], "O84": [2.17, 4.61, 1.87], "O85": [4.95, 3.51, 10.67], "O86": [4.87, 1.65, 8.45], "O87": [10.4, 9.15, 3.78], "O88": [9.76, 2.22, 5.3], "O89": [2.78, 1.97, 4.98], "O90": [3.51, 6.84, 1.9], "O91": [2.57, 6.8, 6.28], "O92": [0.65, 10.94, 4.84], "O93": [10.21, 9.42, -0.15], "O94": [1.0, 6.91, 0.3], "O95": [5.38, 7.29, 10.3], "O96": [8.98, 0.03, 8.69], "O97": [7.32, 2.83, 6.29], "O98": [11.37, 7.46, 5.24], "O99": [12.01, 2.19, 11.05], "O100": [2.2, 7.41, 8.86], "O101": [10.13, 9.39, 6.61], "O102": [0.15, 2.76, 2.81], "O103": [7.8, 8.15, 9.74], "O104": [3.03, 0.9, 10.38], "O105": [7.86, 6.76, 3.06], "O106": [1.33, 9.34, 7.2], "O107": [0.72, -0.22, 9.83], "O108": [6.39, 5.84, 5.77], "H109": [5.62, 2.55, 6.35]}}, "gap_in_hse06_ev": 5.61, "gap_in_r2scan_ev": 4.49, "levels": [{"charges": "+1/0", "above_valence_edge_in_hse06_ev": 4.82, "below_conduction_edge_in_hse06_ev": 0.79, "above_valence_edge_in_r2scan_ev": 3.99}, {"charges": "0/−1", "above_valence_edge_in_hse06_ev": 2.34, "below_conduction_edge_in_hse06_ev": 3.27, "above_valence_edge_in_r2scan_ev": 1.54}, {"charges": "+1/−1", "above_valence_edge_in_hse06_ev": 3.58, "below_conduction_edge_in_hse06_ev": 2.03, "above_valence_edge_in_r2scan_ev": 2.76}], "vertical_levels": [{"from_charge": "−1", "to_charge": "0", "above_valence_edge_in_hse06_ev": 0.43, "below_conduction_edge_in_hse06_ev": 5.18}], "u_by_charge_in_hse06_ev": {"0": -2.48}, "states_in_hse06": [{"charge": "+1", "unpaired_electrons": 0, "carriers": "on or beside the defect", "lowest_of_the_charges_tried_at_fermi_levels": "below 3.58 eV", "formation_energy_in_hse06_ev": -3.0, "formation_energy_in_r2scan_ev": -2.19, "correction_included_in_hse06_ev": 0.12, "bonds_of_the_added_H": "O at 0.96 Å", "unpaired_electrons_tried_in_either_method": [0], "starts": {"HSE06": 1, "r²SCAN": 25}, "largest_force_ev_per_angstrom": 0.034, "relaxed_positions_of_atoms_that_moved_over_0.15_angstrom": {"Hf3": [4.21, 4.82, 1.13], "O59": [4.37, 3.42, 2.98], "O71": [13.99, 1.75, 2.29], "H109": [4.8, 4.0, 3.62]}}, {"charge": "0", "unpaired_electrons": 1, "carriers": "on or beside the defect", "formation_energy_in_hse06_ev": 1.82, "formation_energy_in_r2scan_ev": 1.8, "bonds_of_the_added_H": "O at 0.98 Å", "atoms_with_most_spin": [{"atom": "H109", "spin": 0.25}, {"atom": "Hf29", "spin": 0.19, "from_the_added_atom_angstrom": 3.4, "bonds": "O at 2.03, O at 2.03, O at 2.05, O at 2.07, O at 2.11 Å"}], "other_minima": [{"uncorrected_energy_over_this_in_hse06_ev": 0.44, "unpaired_electrons": 1}], "unpaired_electrons_tried_in_either_method": [1], "starts": {"HSE06": 2, "r²SCAN": 27}, "largest_force_ev_per_angstrom": 0.033, "relaxed_positions_of_atoms_that_moved_over_0.15_angstrom": {"Hf29": [3.8, 2.29, 6.62], "O43": [3.75, 9.21, 9.4], "O47": [5.05, 1.0, 5.59], "O54": [2.88, 4.61, 4.97], "O59": [4.28, 3.43, 2.97], "O66": [4.36, 10.23, 7.36], "O71": [13.99, 1.74, 2.25], "O81": [2.03, 1.69, 7.4], "O82": [4.48, 4.08, 7.33], "O86": [4.79, 1.68, 8.3], "O89": [2.65, 1.88, 4.91], "O104": [2.93, 0.94, 10.24], "H109": [4.71, 3.83, 3.76]}}, {"charge": "−1", "unpaired_electrons": 0, "lowest_of_the_charges_tried_at_fermi_levels": "above 3.58 eV", "formation_energy_in_hse06_ev": 4.17, "formation_energy_in_r2scan_ev": 3.34, "correction_included_in_hse06_ev": 0.07, "bonds_of_the_added_H": "Hf at 2.00, Hf at 2.10 Å", "unpaired_electrons_tried_in_either_method": [0], "starts": {"HSE06": 1, "r²SCAN": 18}, "largest_force_ev_per_angstrom": 0.031, "relaxed_positions_of_atoms_that_moved_over_0.15_angstrom": {"Hf6": [0.88, 1.86, 9.24], "Hf29": [3.87, 2.24, 6.57], "O43": [3.74, 9.19, 9.42], "O47": [5.04, 0.87, 5.57], "O66": [4.37, 10.19, 7.39], "O81": [2.07, 1.68, 7.41], "O82": [4.48, 4.07, 7.3], "O86": [4.82, 1.66, 8.28], "O89": [2.63, 1.89, 4.92], "O104": [2.93, 0.93, 10.24], "H109": [4.78, 3.06, 5.0]}}]}